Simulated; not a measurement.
{"reaction": "Si5H12 + H2O → Si(SiH3)3(OH) + SiH4", "what": "Exchange of SiH3 in neopentasilane with H2O, in the gas", "ligands": {"SiH3": "silyl", "OH": "hydroxo"}, "about": "Each species is calculated as one uncharged molecule in vacuum, in its lowest form found, whatever its form in a real solid, liquid or vapour. Molecules are chosen to fill series, and some have never been made.", "series": ["Exchange of X in SiX4 with H2O, in the gas", "Exchange of SiH3 in Si(SiH3)4 with a co-reactant, in the gas"], "method": {"program": "The DFT code, in Gaussian basis sets, with all electrons and scalar relativity (X2C).", "structures": "Shapes, conformers and spins were searched with the learned potential OrbMol-v2. The lowest few of each spin were then relaxed in PBE0-D3(BJ), which also gave the harmonic vibrations. That used x2c-TZVPPall on C and H, and the energies' basis on other atoms.", "energies": "Single points on those structures, each with a search for lower electronic states, in x2c-TZVPPall (quadruple zeta from K on) with added diffuse functions, and with no counterpoise correction. Open shells are unrestricted, and so is a singlet where that lowers it. Each species has the spin that is lowest in ωB97M-V, which is the main method. ωB97M(2) is a double hybrid.", "CCSD(T)": "On restricted Hartree–Fock orbitals, in x2c-TZVPPall, plus MP2's change on going to x2c-QZVPPall with added diffuse functions. Hf to Hg instead have cc-pwCVTZ-PP and cc-pwCVQZ-PP, with core potentials. The valence is correlated, with any shells just under it, and the rest is frozen. It isn't extrapolated to a complete basis.", "thermal_terms": "An ideal gas at 1 bar, of rigid rotors with PBE0-D3(BJ)'s unscaled harmonic vibrations. The entropy of modes under about 100 cm⁻¹ is damped by Grimme's formula. Only one conformer counts, so entropies and free energies of floppy molecules are rough. All the methods share these terms, and the spin–orbit shift.", "charges_and_bond_orders": "Intrinsic charges and spin populations come from the DFT code's own form of intrinsic atomic orbitals, and bond orders are Wiberg–Mayer indices in similar orbitals.", "spin_orbit_coupling": "Only degenerate radicals' first-order lowering is counted, from their PBE0 orbitals, or for a free atom from the DFT code's built-in PBE atom."}, "check_against_measurements": "This reaction counts as unchecked, as the check had too few cases like it. On 30 measured exchange enthalpies (nearly all the mean, per ligand, of replacing all of a centre's halides, methyls or hydrides with HF or water), ωB97M-V is off by a mean of 5 kJ/mol (11%), and passes the marks that were set beforehand.", "check_of_the_search": "Of 139 random reactions that were searched again, with 2.5 times the effort and other random starts, 0 of 263 species and 2 of 32 saddles came out over 4 kJ/mol lower. The largest fall in a barrier was 41 kJ/mol (13%). The reaction enthalpies moved by a mean of 0.1 kJ/mol (0.04%). That leaves out 1 whose repeat hadn't ended.", "products_less_reactants": {"enthalpy_at_298_K_kJ_per_mol": {"ωB97M-V": -49.3, "PBE0-D3(BJ)": -28.6, "r²SCAN-D4": -42.5, "ωB97M(2)": -47.9, "CCSD(T)": -44.7}, "agreement": "The 5 values agree on its sign. They span 21 kJ/mol, or 42% of ωB97M-V's.", "its_parts_kJ_per_mol": {"ωB97M-V electronic energy": -41.2, "spin–orbit shift": 0.0, "PBE0-D3(BJ) zero-point energy": -5.4, "heating to 298 K": -2.8}, "PBE0-D3(BJ)_entropy_at_298_K_J_per_mol_K": 10, "ωB97M-V_Gibbs_energy_at_1_bar_kJ_per_mol": {"298 K": -52, "500 K": -57, "700 K": -61}, "D3(BJ)_dispersion's_part_of_PBE0's_value_kJ_per_mol": 7.2}, "barrier": {"path": "One step, in the reactant's spin, in which one molecule of the co-reactant binds to the centre, and passes a hydrogen to the leaving ligand's donor atom. No other mechanism was searched, and one may be faster. Any complex of the two reactants isn't calculated here. Where a Lewis acid meets a base such as NH3 or H2O, the barrier from their complex can be higher by 100 kJ/mol or more.", "search": "It's the lowest found in 16 tries with the learned potential OrbMol-v2, refined in PBE0-D3(BJ). Only the potential's own saddle, which lies close by, was followed downhill to both sides.", "check_against_measurements": "This kind of step is unchecked, as the check had no such case. A check on 9 measured activation energies (of β-hydride elimination from alkyls of B, Al and Ga, and of the decay of SiH4, Si2H6 and GeH4) missed its marks, as only 5 gave a saddle in PBE0. With ωB97M-V added for such saddles, 9 of the same cases give one, and ωB97M-V is off by a mean of 10 kJ/mol (6.3%), and most on Si2H6, whose saddle lies under its products. Its changes between like molecules are 83% off, and too few are clear for a verdict.", "from_the_separate_reactants_to_the_saddle_without_tunnelling": {"enthalpy_at_298_K_kJ_per_mol": {"ωB97M-V": 174.4, "PBE0-D3(BJ)": 168.3, "r²SCAN-D4": 164.5, "ωB97M(2)": 185.6, "CCSD(T)": 189.3}, "agreement": "The 5 values agree on its sign. They span 25 kJ/mol, or 14% of ωB97M-V's.", "its_parts_kJ_per_mol": {"ωB97M-V electronic energy": 182.5, "spin–orbit shift": 0.0, "PBE0-D3(BJ) zero-point energy": -2.7, "heating to 298 K": -5.4}, "PBE0-D3(BJ)_entropy_at_298_K_J_per_mol_K": -135, "ωB97M-V_Gibbs_energy_at_1_bar_kJ_per_mol": {"298 K": 215, "500 K": 240, "700 K": 264}, "D3(BJ)_dispersion's_part_of_PBE0's_value_kJ_per_mol": -11.5}, "saddle_in_PBE0-D3(BJ)": {"imaginary_wavenumber_cm⁻¹": 354, "breaking": [{"bond": "O–H", "length_Å": 1.048, "order": 0.57}, {"bond": "Si–Si", "length_Å": 2.89, "order": 0.41}], "forming": [{"bond": "Si–H", "length_Å": 2.104, "order": 0.23}, {"bond": "Si–O", "length_Å": 1.883, "order": 0.44}], "moving_hydrogen's_intrinsic_charge_e": 0.33, "centre's_intrinsic_charge_e": 0.27, "atoms_Å": "Si 0.000 0.000 0.000; Si -0.051 -1.889 1.437; H 0.887 -2.971 1.008; H -1.405 -2.499 1.552; H 0.375 -1.432 2.787; Si -1.725 1.330 0.830; H -1.464 2.765 0.557; H -1.842 1.120 2.300; H -2.999 0.916 0.188; Si 2.157 0.858 0.256; H 2.949 0.558 -0.968; H 2.836 0.207 1.412; H 2.121 2.324 0.478; Si -0.195 1.806 -2.248; H 0.218 1.748 -3.692; H 0.689 2.850 -1.646; H -1.571 2.395 -2.260; O -0.305 -1.108 -1.491; H -0.186 -0.295 -2.142; H 0.311 -1.843 -1.634"}}, "rates": {"method": "Transition-state theory for this one path, with no tunnelling or recrossing, for a free precursor molecule in 100 Pa of the co-reactant. It's capped where the step or its reverse would outrun the collisions of hard spheres 5 Å across. Where the two bind by over about 90 kJ/mol, most of the precursor can be held as their complex, and reacts more slowly than this. It's the forward rate alone, in the high-pressure limit, so a small molecule at a reactor's pressure can be far slower, and a surface far faster. The rates aren't checked against measurements, and an error of 10 kJ/mol changes one 8-fold at 300 °C. The methods share their entropies, whose error can be tenfold too, and isn't in the spread.", "200 °C": {"log10_of_the_rate_per_s": {"ωB97M-V": -16.1, "PBE0-D3(BJ)": -15.5, "r²SCAN-D4": -15.0, "ωB97M(2)": -17.4, "CCSD(T)": -17.8}, "spread_across_methods_in_powers_of_ten": 2.7, "in_ωB97M-V": {"set_by": "the saddle", "ΔH_kJ_per_mol": 175, "log10_of_the_prefactor_of_exp(−ΔH/RT)_per_s": 3.2}}, "300 °C": {"log10_of_the_rate_per_s": {"ωB97M-V": -12.6, "PBE0-D3(BJ)": -12.1, "r²SCAN-D4": -11.7, "ωB97M(2)": -13.6, "CCSD(T)": -14.0}, "spread_across_methods_in_powers_of_ten": 2.3, "in_ωB97M-V": {"set_by": "the saddle", "ΔH_kJ_per_mol": 175, "log10_of_the_prefactor_of_exp(−ΔH/RT)_per_s": 3.4}}, "400 °C": {"log10_of_the_rate_per_s": {"ωB97M-V": -10.1, "PBE0-D3(BJ)": -9.6, "r²SCAN-D4": -9.3, "ωB97M(2)": -11.0, "CCSD(T)": -11.3}, "spread_across_methods_in_powers_of_ten": 1.9, "in_ωB97M-V": {"set_by": "the saddle", "ΔH_kJ_per_mol": 176, "log10_of_the_prefactor_of_exp(−ΔH/RT)_per_s": 3.6}}}, "species": [{"species": "Si5H12", "name": "neopentasilane", "formula": "H12Si5", "spin": "singlet", "starts_relaxed": {"by the learned potential": 16, "by DFT, until clearly higher": 1}, "in_PBE0-D3(BJ)": {"bonds_to_the_centre": [{"ligand": "SiH3", "count": 4, "distances_Å": {"Si–Si": 2.336}, "bond_order": 0.99, "relaxed_force_constant_N_per_m": 163, "ligand's_intrinsic_charge_e": 0.03}], "angles_degrees": {"Si–Si–Si": [109, 110]}, "centre's_charge_e": {"intrinsic": -0.14, "Bader": -0.01}, "dipole_moment_D": 0.01, "highest_filled_level_eV": -8.01, "orbital_gap_eV": 7.59, "zero_point_energy_kJ_per_mol": 263.5, "entropy_at_298_K_J_per_mol_K": 445, "strongest_harmonic_infrared_bands_[cm⁻¹,km/mol]": [[853, 1311], [940, 240], [2201, 244], [2217, 607]], "atoms_Å": "Si 0.000 0.000 0.000; Si -0.513 -2.237 0.436; H 0.234 -3.125 -0.494; H -1.969 -2.476 0.258; H -0.139 -2.588 1.832; Si -1.180 1.372 1.476; H -0.874 2.802 1.206; H -0.803 1.061 2.881; H -2.643 1.160 1.317; Si 2.294 0.335 0.281; H 3.057 -0.528 -0.659; H 2.696 -0.004 1.672; H 2.646 1.755 0.016; Si -0.600 0.518 -2.197; H 0.137 -0.353 -3.150; H -0.274 1.937 -2.499; H -2.060 0.312 -2.393"}}, {"species": "H2O", "name": "water", "formula": "H2O", "smiles": "O", "spin": "singlet"}, {"species": "Si(SiH3)3(OH)", "name": "hydroxytris(silyl)silane", "formula": "H10OSi4", "spin": "singlet", "starts_relaxed": {"by the learned potential": 24, "by DFT, until clearly higher": 1}, "in_PBE0-D3(BJ)": {"bonds_to_the_centre": [{"ligand": "SiH3", "count": 2, "distances_Å": {"Si–Si": 2.349}, "bond_order": 0.94, "relaxed_force_constant_N_per_m": 157, "ligand's_intrinsic_charge_e": -0.03}, {"ligand": "SiH3", "count": 1, "distances_Å": {"Si–Si": 2.338}, "bond_order": 0.96, "relaxed_force_constant_N_per_m": 165, "ligand's_intrinsic_charge_e": 0.0}, {"ligand": "OH", "count": 1, "distances_Å": {"Si–O": 1.667}, "bond_order": 0.79, "relaxed_force_constant_N_per_m": 412, "ligand's_intrinsic_charge_e": -0.44}], "angles_degrees": {"O–Si–Si": [107, 112], "Si–Si–Si": [107, 109]}, "centre's_charge_e": {"intrinsic": 0.51}, "dipole_moment_D": 1.03, "highest_filled_level_eV": -7.47, "orbital_gap_eV": 6.32, "zero_point_energy_kJ_per_mol": 233.5, "entropy_at_298_K_J_per_mol_K": 439, "strongest_harmonic_infrared_bands_[cm⁻¹,km/mol]": [[807, 266], [850, 732], [2194, 183], [2208, 144], [2217, 342]], "atoms_Å": "Si 0.000 0.000 0.000; Si -1.719 1.156 1.107; H -1.381 1.339 2.547; H -1.881 2.499 0.489; H -3.013 0.428 1.021; Si -0.637 -0.374 -2.219; H -0.901 0.951 -2.843; H 0.442 -1.055 -2.981; H -1.876 -1.193 -2.292; Si 1.906 1.373 0.030; H 2.389 1.562 1.427; H 3.015 0.789 -0.771; H 1.557 2.706 -0.530; O 0.292 -1.494 0.680; H 0.565 -1.511 1.597"}}, {"species": "SiH4", "name": "silane", "formula": "H4Si", "smiles": "[SiH4]", "spin": "singlet"}], "run_times": ["search over shapes, conformers and spins, with the learned potential OrbMol-v2, 4 runs (3 to 17 atoms): 10 to 26 s each on 4 vCPUs (AMD EPYC).", "PBE0-D3(BJ) relaxations and vibrations, in the DFT code, 2 runs (15 to 17 atoms): 74 to 84 s each on 8 vCPUs (AMD EPYC).", "single points in four functionals, with PBE0's charges and bond orders, in the DFT code, 3 runs (15 to 20 atoms): 50 to 89 s each on 8 vCPUs (AMD EPYC).", "PBE0-D3(BJ) relaxations and vibrations, in the DFT code, 2 runs (3 to 5 atoms): 7 to 10 s each on 4 vCPUs (AMD EPYC).", "single points in four functionals, with PBE0's charges and bond orders, in the DFT code, 2 runs (3 to 5 atoms): 12 to 13 s each on 4 vCPUs (AMD EPYC).", "CCSD(T) in a triple-zeta basis, and MP2 in a quadruple-zeta one, in the DFT code, 3 runs (15 to 20 atoms): 61 to 248 s each on 16 vCPUs (AMD EPYC).", "CCSD(T) in a triple-zeta basis, and MP2 in a quadruple-zeta one, in the DFT code, 2 runs (3 to 5 atoms): 3 to 5 s each on 4 vCPUs (AMD EPYC).", "search for the saddle point, with the learned potential OrbMol-v2 (20 atoms): 355 s on 4 vCPUs (AMD EPYC).", "PBE0-D3(BJ) saddle search and vibrations, in the DFT code (20 atoms): 125 s on 8 vCPUs (AMD EPYC)."]}